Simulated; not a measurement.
{"formula": "YGaO3", "space_group": "P6_3/mmc", "property": "Seebeck coefficient against doping and temperature", "of": {"carriers": "holes"}, "method": {"name": "Boltzmann equation at a constant relaxation time, on r²SCAN's bands with spin–orbit coupling", "program": "The DFT code and BoltzTraP2 26.3.1", "known_error": "In our only tests with gaps over 1 eV in r²SCAN, on three oxides and TiCoSb, whose gaps reach 2.2 eV, it fell short of all 14 measured coefficients, typically by a third. Our checks add no k-points between the lines that a note describes, so a value can occasionally be off by several times what they show, above all where many bands cross near an edge, as in a supercell."}, "notes": ["Each mass is that of one parabolic band with as many holes and the same conductivity or Seebeck coefficient.", "The values without an axis are for grains of all orientations side by side.", "While one sign of carrier conducts, the coefficient depends on how the relaxation time changes with energy, and not on its length. The second set of values has scattering in proportion to the density of states, which in doped crystals missed measurements by more, nearly always falling short, and sometimes had the wrong sign.", "Doping only moves the Fermi level in the static crystal's bands, which is crude at 10²¹ per cm³. Phonon drag and polarons are left out, and whether the crystal can be so doped or so heated isn't calculated.", "The remaining notes are on the crystal's structure and ground state.", "Another structure of this formula, one from the Materials Project in space group P6_3cm, lies 18 meV per atom below the crystal.", "The gap in r²SCAN is typically 20 to 30% too narrow, by our tests."], "caution": "The crystal's structure or ground state is in some doubt; see the notes after the results.", "structure": {"cell": {"a": 3.52, "c": 11.52}, "sites": [["Y", "2a", 0, 0, 0], ["Ga", "2c", "1/3", "2/3", 0.25], ["O", "2b", 0, 0, 0.25], ["O", "4f", "1/3", "2/3", 0.0871]], "relaxed_in": "r²SCAN", "starting_structure": "a calculated one from the Alexandria database"}, "values": {"net_doping_per_cm3": [1e+18, 1e+19, 1e+20, 1e+21], "seebeck_coefficient_microvolt_per_K": {"300 K": [585, 388, 201, 79], "600 K": [717, 519, 327, 172], "900 K": [811, 613, 417, 238]}, "seebeck_coefficient_with_scattering_by_density_of_states_microvolt_per_K": {"300 K": [525, 328, 142, null], "600 K": [623, 424, 230, 60], "900 K": [698, 500, 303, 121]}, "seebeck_coefficient_by_axis_microvolt_per_K": {"a": {"300 K": [587, 390, 203, 79], "600 K": [710, 512, 319, 158], "900 K": [792, 594, 398, 216]}, "c": {"300 K": [582, 384, 197, null], "600 K": [728, 530, 339, null], "900 K": [null, null, null, null]}}, "conductivity_over_relaxation_time_1e18_per_ohm_m_s": {"300 K": [0.02, 0.2, 1.9, 14], "600 K": [0.014, 0.14, 1.4, 11], "900 K": [0.01, 0.1, 0.99, 8.8]}, "conductivity_over_relaxation_time_by_axis_1e18_per_ohm_m_s": {"a": {"300 K": [0.018, 0.18, 1.7, 13], "600 K": [0.013, 0.13, 1.3, 10], "900 K": [0.0086, 0.086, 0.85, 7.4]}, "c": {"300 K": [0.023, 0.23, 2.2, null], "600 K": [0.017, 0.17, 1.6, null], "900 K": [null, null, null, null]}}, "fermi_level_below_the_valence_band_top_eV": {"300 K": [-0.11, -0.05, 0.02, 0.14], "600 K": [-0.29, -0.17, -0.05, 0.09], "900 K": [-0.52, -0.34, -0.16, 0.03]}, "conductivity_mass_in_electron_masses": {"300 K": [1.4, 1.4, 1.5, 2.0], "600 K": [2.0, 2.0, 2.0, 2.5], "900 K": [2.8, 2.8, 2.9, 3.2]}, "seebeck_mass_in_electron_masses": {"300 K": [2.0, 2.0, 2.1, 2.8], "600 K": [2.8, 2.8, 2.9, 3.8], "900 K": [3.9, 3.9, 4.0, 4.4]}, "highest_power_factor_over_relaxation_time_1e10_W_per_m_K2_s": {"300 K": 8.8, "600 K": 34, "900 K": 50}, "doping_at_that_power_factor_per_cm3": {"300 K": 1e+21, "600 K": 1e+21, "900 K": 1e+21}, "seebeck_coefficient_at_that_power_factor_microvolt_per_K": {"300 K": 79, "600 K": 172, "900 K": 238}, "with_a_coefficient_of_at_least_100_microvolt_per_K": {"highest_power_factor_over_relaxation_time_1e10_W_per_m_K2_s": {"300 K": null}, "doping_at_that_power_factor_per_cm3": {"300 K": null}, "seebeck_coefficient_at_that_power_factor_microvolt_per_K": {"300 K": null}}, "gap_of_these_bands_eV": 3.29}, "ground_state": {"method": "r²SCAN", "program": "dft", "energy_above_hull_meV_per_atom": 56, "magnetic_order": "none"}, "notes_on_the_results": {"notes": ["The bands have a gap of 3.29 eV, against a gap of 3.29 eV without spin–orbit coupling.", "Within 0.3 eV of their top, the valence bands have maxima at K (2 valleys) and at a point near k = (0.16, 0.15, 0) (6 valleys, 0.23 eV lower). Here k is in the reciprocal axes of the conventional cell. Valleys with a barrier of under 15 meV between them count as one. Where two bands cross, the interpolation can make the crossing look like a valley.", "The sums count the calculated bands' states within 1.2 eV of the band edges, with BoltzTraP2's limit on the Fermi function's argument (fd._FD_XMAX) set to 60. For the second set, our script finds the mean squared velocity at each energy in bins of 0.005 meV, on up to eight randomly shifted k-meshes.", "BoltzTraP2 interpolated the bands from 198 k-points that symmetry leaves distinct, and misses further points near the edges by about 2 meV. The crystal's lattice planes lie up to 11.5 Å apart, so each k-point near a band edge was put on a line of 16 across the zone, at right angles to those planes. As a check, the sums were repeated with lines of half as many, and with a Fourier series that is smoother from one line to the next, each time with other random shifts. That changes the given tables of Seebeck coefficients and conductivities by 5% or less, with a coefficient's size taken as at least 86 μV/K and at most 500. Any that it changes by over 5%, or doesn't give, is null, as is an axis's coefficient wherever its conductivity is. So is any mass or power factor that rests on one, or itself changes by over 10%, or whose best doping isn't settled.", "The highest power factor is sought among the dopings of 10¹⁷ to 10²¹ per cm³ that give the coefficient the carriers' own sign, and leave the Fermi level within 0.5 eV of the gap. At 300, 600 and 900 K it is still rising at one of those limits. At 300 K its coefficient is under 100 μV/K in size, so the carriers' own conduction of heat would leave a poor thermoelectric.", "The remaining notes are on the crystal's structure and ground state.", "Another structure of this formula, one built by analogy in space group Pnma, lies 25 meV per atom below the crystal."]}, "run_times": {"this_property": ["r²SCAN+SOC single point with band energies, 2 runs (10 atoms, 98 k-points): 8 s (bands at 48 k-points) and 14 s (bands at 66 k-points) on 16 vCPUs.", "r²SCAN+SOC single point with band energies (10 atoms, 98 k-points, bands at 130 k-points): 33 s on 4 vCPUs (Intel Xeon).", "BoltzTraP2, band interpolation and Boltzmann transport, 3 runs (10 atoms, 8 bands): from 19 s (198 irreducible k-points) to 22 s (110 irreducible k-points) on 4 vCPUs (AMD EPYC), summing to 60 s.", "BoltzTraP2, band interpolation and search for valleys (10 atoms, 8 bands, 74 irreducible k-points): 2 s on 4 vCPUs (AMD EPYC).", "Together these used 12 vCPU-minutes."]}}